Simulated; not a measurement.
{"formula": "K2TlNpO5", "space_group": "Immm", "property": "spin–orbit splittings at the band edges", "method": {"name": "r²SCAN with spin–orbit coupling", "program": "dft", "known_error": "In our tests on 11 semiconductors with no atom heavier than tellurium, r²SCAN's split-off energies were typically 5% under the measured ones (in Carrier and Wei, arXiv:cond-mat/0403409), while its gaps are usually too narrow, and its spin splittings have had only one test against measurement (Sakano et al., arXiv:1205.3005)."}, "notes": ["The bands, and so the gap, were made self-consistent with spin–orbit coupling, with no atom moved.", "The crystal has an inversion, which with time reversal keeps every level twofold, so no band's spins are split.", "Coordinates of k are in the reciprocal axes of the conventional cell.", "The remaining notes are on the crystal's structure and ground state.", "Where empty 5f levels set the gap, that in r²SCAN can be far narrower than a hybrid functional's, and we haven't tested it against measurement.", "With spin–orbit coupling a gap in r²SCAN is usually too narrow, so it needn't be nearer the real one than the gap without."], "structure": {"cell": {"a": 4.325, "b": 6.255, "c": 12.278}, "sites": [["K", "4i", 0, 0, 0.2744], ["Tl", "2b", 0, 0.5, 0.5], ["Np", "2d", 0.5, 0, 0.5], ["O", "2c", 0.5, 0.5, 0], ["O", "8l", 0, 0.2835, 0.1138]], "relaxed_in": "r²SCAN", "starting_structure": "a calculated one from the Alexandria database"}, "values": {"r²SCAN_gap_without_the_coupling_eV": 1.17, "r²SCAN_gap_with_the_coupling_eV": 0.78, "valence_top_at": "zone-boundary point k = (0, 0.5, 0.5)", "conduction_bottom_at": "zone-boundary point k = (0.5, 0.5, 0)", "valence_spin_splitting_meV": 0, "valence_spin_splitting_coefficient_α_eV_Å": 0, "conduction_spin_splitting_meV": 0, "conduction_spin_splitting_coefficient_α_eV_Å": 0}, "ground_state": {"method": "r²SCAN", "program": "dft", "energy_above_hull_meV_per_atom": 98, "magnetic_order": "none"}, "notes_on_the_results": {"notes": ["Without the coupling, the valence edge at the zone-boundary point k = (0, 0.5, 0.5) has three levels within 410 meV. With it, the second pair of levels there lies 171 meV lower than the first, and the third 1.23 eV lower. The closest fit to one threefold level has a split-off energy of 1.11 eV. That doesn't count as a value, since levels so far apart may be unrelated, and fit by chance.", "Without the coupling, the conduction edge at the zone-boundary point k = (0.5, 0.5, 0) has three levels within 850 meV. With it, the second pair of levels there lies 708 meV higher than the first, and the third 1.11 eV higher. The closest fit to one threefold level has a split-off energy of 619 meV. That doesn't count as a value, since they may be unrelated f levels of Np."]}, "run_times": {"this_property": ["r²SCAN+SOC single point with band energies (9 atoms, 72 k-points, with a search for the band edges over many further k-points): 65 s on 16 vCPUs (Intel Xeon)."]}}